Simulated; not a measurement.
{"formula": "C5H4N2O7U", "space_group": "P2_1/c", "property": "spin–orbit splittings at the band edges", "method": {"name": "r²SCAN with spin–orbit coupling", "program": "dft", "known_error": "In our tests on 11 semiconductors with no atom heavier than tellurium, r²SCAN's split-off energies were typically 5% under the measured ones (in Carrier and Wei, arXiv:cond-mat/0403409), while its gaps are usually too narrow, and its spin splittings have had only one test against measurement (Sakano et al., arXiv:1205.3005)."}, "notes": ["The bands, and so the gap, were made self-consistent with spin–orbit coupling, with no atom moved.", "The crystal has an inversion, which with time reversal keeps every level twofold, so no band's spins are split.", "Coordinates of k are in the reciprocal axes of the conventional cell.", "The remaining notes are on the crystal's structure and ground state.", "Where empty 5f levels set the gap, that in r²SCAN+rVV10 can be far narrower than a hybrid functional's, and we haven't tested it against measurement.", "With spin–orbit coupling a gap in r²SCAN+rVV10 is usually too narrow, so it needn't be nearer the real one than the gap without."], "caution": "The crystal's structure or ground state is in some doubt; see the notes after the results.", "values": {"r²SCAN_gap_without_the_coupling_eV": 2.72, "r²SCAN_gap_with_the_coupling_eV": 2.46, "valence_top_at": "near k = (0.08, 0, 0)", "conduction_bottom_at": "near k = (0.25, 0, −0.5)", "valence_spin_splitting_meV": 0, "valence_spin_splitting_coefficient_α_eV_Å": 0, "conduction_spin_splitting_meV": 0, "conduction_spin_splitting_coefficient_α_eV_Å": 0}, "structure": {"cell": {"a": 6.858, "b": 11.268, "c": 10.352, "beta": 91.11}, "sites": [["U", "4e", 0.2489, 0.1467, 0.1743], ["C", "4e", 0.0348, 0.0679, 0.699], ["C", "4e", 0.1257, 0.5372, 0.1433], ["C", "4e", 0.2577, 0.552, 0.0441], ["C", "4e", 0.2835, 0.6737, 0.0375], ["C", "4e", 0.4192, 0.7423, 0.9593], ["O", "4e", 0.0912, 0.1695, 0.6673], ["O", "4e", 0.1028, 0.5488, 0.7238], ["O", "4e", 0.1444, 0.1218, 0.0195], ["O", "4e", 0.3385, 0.1703, 0.3341], ["O", "4e", 0.4489, 0.6493, 0.4803], ["O", "4e", 0.4854, 0.5163, 0.6931], ["O", "4e", 0.4879, 0.1888, 0.6281], ["N", "4e", 0.0733, 0.6421, 0.1934], ["N", "4e", 0.1708, 0.7235, 0.1287], ["H", "4e", 0.1526, 0.6877, 0.6509], ["H", "4e", 0.3248, 0.0161, 0.487], ["H", "4e", 0.4844, 0.5682, 0.6167], ["H", "4e", 0.5192, 0.0702, 0.7326]], "relaxed_in": "r²SCAN+rVV10", "starting_structure": "a measured one from the Crystallography Open Database"}, "ground_state": {"method": "r²SCAN+rVV10", "program": "dft", "energy_above_hull_meV_per_atom": 148, "magnetic_order": "none"}, "notes_on_the_results": {"notes": ["Without the coupling, neither edge is a threefold level that lies clear of the other bands, so no split-off energy is given.", "The remaining notes are on the crystal's structure and ground state.", "The ground state's band edges weren't searched for again with spin–orbit coupling, so its gap with that may be too wide."]}, "run_times": {"this_property": ["r²SCAN single point, 2 runs (76 atoms): 15 s (12 k-points) and 31 s (54 k-points) on 16 vCPUs (Intel Xeon).", "r²SCAN single point with band energies, 2 runs (76 atoms, 12 k-points): 22 s (bands at 10 k-points) and 57 s (bands at 60 k-points) on 16 vCPUs (Intel Xeon).", "r²SCAN+SOC single point with band energies (76 atoms, 12 k-points, with a search for the band edges over many further k-points): 63 s on 16 vCPUs (Intel Xeon).", "Together these used 50 vCPU-minutes."]}}